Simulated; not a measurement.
{"formula": "Ba3FeSbO7", "space_group": "I4mm", "property": "altermagnetism and spin splitting", "method": {"name": "r²SCAN+U (U = 2.5 eV on Fe)", "program": "dft", "known_error": "Its classing of a given order agreed with a second analysis for all 137 antiferromagnets in our tests, so it is as sure as the calculated order and structure."}, "notes": ["In the calculated order, spins are opposed in all of the Fe–Fe pairs at 4.03 Å and in none at 5.71 Å. The real crystal's pattern can be another.", "The values leave out spin–orbit coupling.", "The remaining notes are on the crystal's structure and ground state.", "In our tests on oxides, the gap in r²SCAN with a U missed measured ones by 0.5 eV on average, and was about as often too wide as too narrow.", "r²SCAN+U can choose the wrong magnetic order, or give one to a crystal that really has none."], "structure": {"cell": {"a": 4.035, "c": 22.275}, "sites": [["Ba", "2a", 0, 0, 0], ["Ba", "2a", 0, 0, 0.1688], ["Ba", "2a", 0, 0, 0.37], ["Fe", "2a", 0, 0, 0.574], ["Sb", "2a", 0, 0, 0.777], ["O", "2a", 0, 0, 0.486], ["O", "2a", 0, 0, 0.6914], ["O", "2a", 0, 0, 0.8661], ["O", "4b", 0, 0.5, 0.0839], ["O", "4b", 0, 0.5, 0.2811]], "relaxed_in": "r²SCAN+U (U = 2.5 eV on Fe)", "starting_structure": "a calculated one, made by putting other elements into a structure from the Materials Project or the Crystallography Open Database and relaxing it with the learned potential PET-OMat"}, "values": {"is_altermagnet": false, "largest_spin_moment_within_a_sphere_μB": 3.84}, "ground_state": {"method": "r²SCAN+U", "program": "dft", "energy_above_hull_meV_per_atom": 2, "magnetic_order": "antiferromagnetic"}, "notes_on_the_results": {"notes": ["It isn't an altermagnet, since a translation takes one spin's atoms to the other's, which makes the two spins' bands the same at every k-point. None of the orders that were searched is one."]}}